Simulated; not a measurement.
{"formula": "CrNiRhIr", "space_group": "Pmm2", "property": "magnetic ground state among collinear orders", "method": {"name": "r²SCAN", "program": "dft", "known_error": "On metals of V to Ni other than oxides and halides in our tests, it told rightly whether a magnet has a net moment or is an antiferromagnet in 82 of 96, made strong magnets' net moments 14% too large on average, and gave moments to 13 of 22 that have no magnetic order. Its competing phases and elements may have used any of our builds. Put on one zero, their energies agreed within 0.13 meV per atom in nine of ten, but about one magnetic run in fifty ended in another state."}, "notes": ["The moments are spins alone, and a site's is that within a sphere whose radius is about 0.4 of its atom's shortest bond.", "The values with spin–orbit coupling rest on a further run, with no atom moved and the spins started along c. All the others leave it out.", "The polarisation is averaged over about 0.1 eV.", "Moments that are too large can reverse the polarisation's sign, as they do in iron.", "r²SCAN puts the magnetic metals Cr, Fe and Co too low in energy beside many of their compounds, so one that has been made can seem unstable, most of all where that element is among its competing phases.", "In our tests r²SCAN made most magnetic metals' net moments too large, a few by over half. A weak moment can be several times too large, and even a large one may not be real."], "caution": "Some of these results are doubtful; see the notes after them.", "structure": {"cell": {"a": 2.706, "b": 3.564, "c": 5.349}, "sites": [["Cr", "1a", 0, 0, 0], ["Ni", "1a", 0, 0, 0.4957], ["Rh", "1d", 0.5, 0.5, 0.7412], ["Ir", "1d", 0.5, 0.5, 0.2485]], "relaxed_in": "r²SCAN", "starting_structure": "a calculated one from the Alexandria database"}, "values": {"magnetic_order": "ferrimagnetic", "kind_of_order_is_decided_in_this_method": false, "net_moment_μB_per_formula_unit": 0.58, "magnetisation_T": 0.13, "site_moments_μB": {"Cr": 2.25, "Ni": -0.88, "Rh": -0.47, "Ir": -0.47}, "spin_polarisation_at_fermi_level_percent": 57, "with_spin_orbit": {"sizes_of_spin_moments_μB": {"Cr": 2.24, "Ni": 0.85, "Rh": 0.46, "Ir": 0.45}, "net_spin_moment_μB_per_formula_unit": 0.64}, "without_it_on_the_same_k_points": {"sizes_of_spin_moments_μB": {"Cr": 2.25, "Ni": 0.88, "Rh": 0.47, "Ir": 0.47}, "net_spin_moment_μB_per_formula_unit": 0.59}, "list_of_orders": [{"order": "the ground state's order (spins opposed in all of the Cr–Ni pairs at 2.65 Å, all at 2.70 Å, none of the Cr–Cr pairs at 2.71 Å and none at 3.56 Å)", "energy_meV_per_magnetic_atom": 0}, {"order": "spins opposed in none of the Cr–Ni pairs at 2.65 Å, none at 2.70 Å, all of the Cr–Cr pairs at 2.71 Å and all at 3.56 Å (0.4 μB on Ni)", "energy_meV_per_magnetic_atom": 4.7}, {"order": "spins opposed in all of the Cr–Ni pairs at 2.65 Å, all at 2.70 Å, all of the Cr–Cr pairs at 2.71 Å and all at 3.56 Å (0.6 μB on Ni)", "energy_meV_per_magnetic_atom": 4.9}]}, "ground_state": {"method": "r²SCAN", "program": "dft", "energy_above_hull_meV_per_atom": 77}, "notes_on_the_results": {"notes": ["By their coarse meshes of k-points, the list's energies can be several meV off.", "The magnetic order is undecided, since the lowest states are too close to rank with confidence. One of them has opposed spins and no net moment, and the values are for another. Spins are opposed in all of the Cr–Ni pairs at 2.65 Å and in all at 2.70 Å.", "This is the lowest state found from 18 collinear starts. The list's distances and energies, per Cr or Ni atom, are from rougher runs with fewer k-points, on the structure relaxed from parallel spins. Some spins of a parallel start turned over by themselves, so there is no relaxed parallel state to compare with. The list leaves out further states, from +11.9 up."]}}